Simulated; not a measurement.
{"formula": "YFeO3", "space_group": "Pnma", "property": "the paramagnet's gap, local moments and mass enhancement, from its d electrons' repulsion", "method": {"name": "DFT+DMFT, starting from the crystal as relaxed in r²SCAN+U (U = 2.5 eV on Fe)", "program": "w2dynamics 1.1.5; Quantum ESPRESSO 7.5; TRIQS 4.0.2", "settings": {"double_counting": "following", "bands": "pbesol", "kelvin": 600, "anion_u": true}, "run_in": "PBEsol+DMFT at 600 K", "by_quantity": ["band gap: PBEsol+DMFT at 600 K, paramagnetic"], "in_general": "Dynamical mean-field theory solves open d shells' density–density repulsion by quantum Monte Carlo, without magnetic order, spin–orbit coupling or correlations between atoms. It starts from DFT, with a fixed U lowering anions' p levels. U is from linear response (±0.5 eV), and J 70% of the atom's. Gaps are mostly within 1 eV of measurement (Fe₂O₃'s is nearly doubled), γ within about threefold. Some Mott insulators stay metallic. This calculation starts from PBEsol's bands. In our tests its gaps on r²SCAN's and PBEsol's bands differed by up to about 0.8 eV, either way. On r²SCAN's its γ was lower in 9 of 10 metals, typically by 15%, and so further below measurement in 8. On r²SCAN's bands over a third of the high-spin oxides of Mn, Fe and Co didn't settle, and so got no values. On PBEsol's, the fluoride MnF₂'s gap is 2 to 4 eV too narrow. Quantum ESPRESSO gives the bands and U. TRIQS gives the orbitals and lattice sums, and w2dynamics the Monte Carlo, which TRIQS repeats. Our own scripts run the loop, fit the self-energy, and derive gaps, masses and γ.", "caveats": ["A broad band may give none, though it holds many states. The gap is found from a self-energy that is continued from imaginary frequencies, so gaps that differ by under about 0.4 eV may differ only by noise.", "Hund's coupling, the double counting and the use of a U on anions were chosen here to suit measured gaps, masses and heat capacities, perhaps including this crystal's."]}, "notes": ["DFT+DMFT of the paramagnet at 600 K, by w2dynamics and TRIQS on Quantum ESPRESSO's PBEsol bands without spin. The p levels are lowered by a fixed U, from linear response in other compounds: 8 eV on O. The d shells have U from linear response and J at 70% of the free atom's: 7.4 and 0.82 eV for Fe."], "structure": {"cell": {"a": 5.601, "b": 7.629, "c": 5.285}, "sites": [["Y", "4c", 0.0687, 0.25, 0.4811], ["Fe", "4a", 0, 0, 0], ["O", "4c", 0.459, 0.25, 0.6127], ["O", "8d", 0.1958, 0.558, 0.6929]], "relaxed_in": "r²SCAN+U (U = 2.5 eV on Fe)", "starting_structure": "a measured one from the Crystallography Open Database"}, "values": {"paramagnet's_state_by_DMFT_(insulator_semimetal_bad_metal_damped_metal_or_Fermi_liquid)": "insulator", "paramagnet's_gap_by_DMFT_in_eV": 3.2, "magnetic_ions'_share_of_the_states_at_the_poorer_edge_of_the_gap_by_DMFT_taken_as_0_if_there_is_no_gap_or_a_wide_band_sets_it_in_%": 43, "mass_enhancement_by_DMFT": null, "electronic_heat_capacity_coefficient_γ_by_DMFT_per_formula_unit_in_mJ/(mol_K²)": null, "paramagnet's_largest_lasting_local_moment_along_one_axis_by_DMFT_in_μB": 4.7, "largest_instantaneous_local_moment_along_one_axis_by_DMFT_in_μB": 4.69}, "notes_on_the_results": {"notes": ["The paramagnet is an insulator, with a gap of 3.2 eV, where the bands have none. In their nearest 0.5 eV, the main bodies of states are 43% Fe d on the filled side and 92% Fe d on the empty one.", "Fe's d shell holds 5.31 electrons with its share of the bonds (6.16 in the bands), and that number fluctuates by ±0.52. Electrons in each orbital, lowest level first: t₂g 1.03; t₂g 1.03; t₂g 1.03; eg 1.11; eg 1.11.", "Fe's moment is 4.69 μB at any instant, as a root mean square along one axis, and 4.66 μB of that lasts rather than being screened. Its d states peak at about −4.4, −2.5 and +2.0 eV from the middle of the gap. Peaks that lie over 1 eV away are rough, and may merge. A broad band may give none, though it holds many states. The gap is found from a self-energy that is continued from imaginary frequencies, so gaps that differ by under about 0.4 eV may differ only by noise."]}, "run_times": {"this_calculation": ["Quantum ESPRESSO, DFPT@PBEsol linear-response Hubbard U with its ground state (20 atoms, 1 perturbed atom, coarse k- and q-meshes): 21 min on 16 vCPUs (AMD EPYC)."]}}